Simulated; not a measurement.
{"conductor": "Ta (bcc)", "space_group": "Im-3m (229)", "shape": "a free-standing wire along [111]", "atoms_in_the_bare_cut's_repeat": "Ta4", "nominal_diameter_nm_at_r²SCAN's_lattice": 0.57, "series": ["The wires of Ta (bcc) along [111]"], "about": "The ballistic conductance counts the channels that are open along the current, with the atoms at rest. It's the most that this perfect periodic structure could pass, with ideal contacts, and isn't a resistivity: a real line conducts far less once it's longer than a mean free path, and roughness can scatter its surface's states most.", "method": "Plane-wave PAW DFT in VASP, in r²SCAN, PBEsol and RPBE, at 450 eV, with the datasets Ta_pv, about 11 Å of vacuum and no dipole correction. The structure is r²SCAN's, and in PBEsol and RPBE it's scaled evenly to that method's own bulk volume, without being relaxed again. The self-consistent run, which gives the work function, has a Gaussian smearing of 0.06 eV, and k-points that span 60 Å or more. In its fixed potential we took the bands and their slopes at 90 k-points in r²SCAN, on a mesh that is 5 times as fine near the Fermi level. Our own script then continued each level linearly across its cell of that mesh, found the chemical potential at 300 K, and averaged the number of open channels over the electrons' energies. The bulk's values are calculated likewise, along the same direction. The nominal diameter and cross-section are those of a cylinder that holds the conductor's atoms at the bulk's mean volume for an atom. The excess energy is at 0 K, over as much of the bulk crystal as its atoms make. 1 fΩ m² is 10⁻¹⁵ Ω m², and one quantum is 77.5 µS.", "structure_found_by": "Of the round cuts of about this diameter through the crystal, we took the one that breaks the fewest bonds for its girth, by a count of bonds and not by DFT. It keeps r²SCAN's bulk lattice along its axis, in the shortest repeat. PBEsol relaxed all its atoms, both as cut and from a shaken start with no symmetry. The shaken one ended 0.146 eV lower, and r²SCAN then relaxed that. Longer repeats and other packings weren't searched, so it needn't be the lowest form, and a real wire might reconstruct or break up. r²SCAN's relaxation has 0.1 eV of smearing, and k-points that span 40 Å or more. With those it also tried a start with parallel moments and one with mixed signs. The cell is 0.084 eV lower with moments, so it was relaxed again with them, and the other methods start from those. Each method's final run also started from larger moments, whose state is taken, with no further relaxation, if it's over 3 meV lower. r²SCAN was also searched again with its final run's settings, from parallel and mixed moments, and the lowest settled state is taken if it's over 3 meV lower, in that method alone and with no further relaxation. Another magnetic order may be lower still.", "tests": "Our sums gave free electrons' exact conductance within 1% in one, two and three dimensions, but they can miscount at a node or a small gap, usually upwards, unless the mesh there is very fine. Several metals' bulk conductances are within about 1% of those that a second code, our DFT code, gave by another method, and CoSi's and CuAl2's within 3%. A finer mesh moved most tested bulks' by at most about 1%. In six wires, of Cu, Ru, Mo, NiAl, CoSi and NbAs, a cutoff of 600 eV, 5 Å more vacuum or denser k-points in the self-consistent run moved r²SCAN's conductance by at most 1.3%, its excess energy by 0.2% and its work function by 0.09 eV (2%). Two other settings matter more. ", "lab_check": "The conductance hasn't been checked against measurements. The work functions missed our check, on 24 clean faces of ten elements, in films of 1.5 nm or more, against Derry, Kern and Worth's recommended values (as arXiv:1902.07811 quotes them). On average r²SCAN's were 0.28 eV (5.9%) off, PBEsol's 0.20 eV (4.2%) and RPBE's 0.41 eV (8.7%), mostly too low, where our mark was 5%. Their changes between faces were 38 to 43% off, against a mark of 35%, though about 89% had the right sign.", "doubts": ["Some of these results are doubtful; see the notes after them."], "results": {"r²SCAN": {"ballistic_conductance_along": {"[111]": {"in_quanta_of_2e2_over_h": 4.44, "per_area_of_the_cross_section_per_fOhm_m2": 1.36, "the_bulk's_per_fOhm_m2": 1.71, "over_the_bulk's": 0.798, "quanta_with_the_chemical_potential_shifted_by_eV": {"-0.2": 4.53, "-0.1": 4.47, "+0.1": 4.94, "+0.2": 4.89}, "percent_in_the_up_spin": 47, "conductivity_over_the_bulk's_if_all_states_had_one_lifetime": 1.03}}, "density_of_states_at_the_chemical_potential_per_eV_and_atom_of_the_conductor": 0.671, "the_bulk's_density_of_states": 1.22, "work_function_eV": 3.86, "excess_energy_eV_per_atom": 2.352, "excess_energy_per_nominal_surface_J_m2": 2.95, "moments_in_the_atoms'_spheres_muB": {"least": 0.1, "most": 0.26, "sum": 0.71}}, "PBEsol": {"lengths_scaled_by": 0.992, "ballistic_conductance_along": {"[111]": {"in_quanta_of_2e2_over_h": 5.35, "per_area_of_the_cross_section_per_fOhm_m2": 1.67, "the_bulk's_per_fOhm_m2": 1.8, "over_the_bulk's": 0.926, "quanta_with_the_chemical_potential_shifted_by_eV": {"-0.2": 5.73, "-0.1": 5.11, "+0.1": 5.45, "+0.2": 4.62}, "percent_in_the_up_spin": 46, "conductivity_over_the_bulk's_if_all_states_had_one_lifetime": 0.978}}, "density_of_states_at_the_chemical_potential_per_eV_and_atom_of_the_conductor": 1.19, "the_bulk's_density_of_states": 1.26, "work_function_eV": 3.94, "excess_energy_eV_per_atom": 2.392, "excess_energy_per_nominal_surface_J_m2": 3.05, "moments_in_the_atoms'_spheres_muB": {"least": 0.05, "most": 0.19, "sum": 0.48}}, "RPBE": {"lengths_scaled_by": 1.0092, "ballistic_conductance_along": {"[111]": {"in_quanta_of_2e2_over_h": 5.13, "per_area_of_the_cross_section_per_fOhm_m2": 1.54, "the_bulk's_per_fOhm_m2": 1.69, "over_the_bulk's": 0.914, "quanta_with_the_chemical_potential_shifted_by_eV": {"-0.2": 5.54, "-0.1": 4.69, "+0.1": 5.3, "+0.2": 4.76}, "percent_in_the_up_spin": 44, "conductivity_over_the_bulk's_if_all_states_had_one_lifetime": 1.05}}, "density_of_states_at_the_chemical_potential_per_eV_and_atom_of_the_conductor": 0.961, "the_bulk's_density_of_states": 1.33, "work_function_eV": 3.74, "excess_energy_eV_per_atom": 2.077, "excess_energy_per_nominal_surface_J_m2": 2.56, "moments_in_the_atoms'_spheres_muB": {"least": 0.06, "most": 0.21, "sum": 0.54}}, "PBEsol+SOC": {"no_result": "It's magnetic in PBEsol, and we added spin–orbit coupling only where there are no moments."}}, "agreement_on_the_conductance_per_area": {"[111]": {"range_across_methods_as_percent_of_their_mean": 20, "it_is": "below the bulk's in every method"}}, "inside_the_wire": {"about": "In r²SCAN. The shares of the conductance along [111] weigh each state by its projections on the atoms' spheres, which favour d orbitals.", "a_bond_joins_atoms_of_the_ideal_cut_within_A": 3.44, "percent_of_the_bulk's_bonds_lost": 50, "mean_change_in_a_bond's_length_percent": -3.3, "widest_distance_across_between_nuclei_A": 4.1, "percent_of_atoms_that_lost_a_bond": 100, "percent_of_the_conductance_on_those": 100}, "structure_in_r²SCAN": {"repeat_A": [[2.8655, 0.0, 0.0]], "currents'_directions": {"[111]": [1.0, 0.0, 0.0]}, "atoms_A": [["Ta", -0.21, 4.436, 5.537], ["Ta", 1.216, 3.438, 7.945], ["Ta", 2.648, 5.612, 7.912], ["Ta", 1.224, 2.262, 5.571]], "their_moments_muB": [0.1, 0.1, 0.22, 0.22]}, "notes_on_the_results": {"doubts": ["An atom moved by 0.8 Å from the ideal cut, so this has partly rebuilt itself, and may no longer have the named faces or the crystal's packing.", "It has moments in r²SCAN, unlike the bulk in these runs. r²SCAN tends to overestimate a metal's moments, so they may be too large or spurious."]}, "run_times": ["r²SCAN relaxation of a bulk crystal, in VASP, 2 runs (1 atoms): 11 to 31 s each on 16 vCPUs (AMD EPYC, Intel Xeon).", "r²SCAN bands of a bulk crystal, in VASP (1 atoms): 319 s on 16 vCPUs (Intel Xeon).", "PBEsol relaxation of a bulk crystal, in VASP, 2 runs (1 atoms): 5 to 12 s each on 16 vCPUs (AMD EPYC, Intel Xeon).", "PBEsol bands of a bulk crystal, in VASP (1 atoms): 77 s on 16 vCPUs (AMD EPYC).", "RPBE relaxation of a bulk crystal, in VASP, 2 runs (1 atoms): 8 to 14 s each on 16 vCPUs (AMD EPYC).", "RPBE bands of a bulk crystal, in VASP (1 atoms): 88 s on 16 vCPUs (AMD EPYC).", "PBEsol bands with spin–orbit coupling of a bulk crystal, in VASP (1 atoms): 309 s on 16 vCPUs (Intel Xeon).", "PBEsol relaxation of a wire, in VASP, which ended unfinished (4 atoms): 222 s on 16 vCPUs (AMD EPYC).", "PBEsol relaxation of a wire, in VASP, 2 runs (4 atoms): 29 to 46 s each on 16 vCPUs (AMD EPYC, Intel Xeon).", "r²SCAN relaxation of a wire, in VASP, 2 runs (4 atoms): 122 to 216 s each on 16 vCPUs (Intel Xeon).", "r²SCAN single point of a wire, in VASP, 5 runs (4 atoms): 123 to 1,084 s each on 16 vCPUs (AMD EPYC, Intel Xeon).", "r²SCAN bands of a wire, in VASP (4 atoms): 783 s on 16 vCPUs (Intel Xeon).", "r²SCAN single point of a bulk crystal, in VASP (1 atoms): 55 s on 16 vCPUs (AMD EPYC).", "PBEsol bands of a wire, in VASP (4 atoms): 279 s on 16 vCPUs (Intel Xeon).", "PBEsol single point of a wire, in VASP (4 atoms): 50 s on 16 vCPUs (AMD EPYC).", "PBEsol single point of a bulk crystal, in VASP (1 atoms): 21 s on 16 vCPUs (AMD EPYC).", "RPBE bands of a wire, in VASP (4 atoms): 294 s on 16 vCPUs (AMD EPYC).", "RPBE single point of a wire, in VASP (4 atoms): 78 s on 16 vCPUs (Intel Xeon).", "RPBE single point of a bulk crystal, in VASP (1 atoms): 16 s on 16 vCPUs (AMD EPYC)."]}